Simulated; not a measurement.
{"formula": "LaB4", "space_group": "P4/mbm", "property": "relaxed structure and ground state", "method": {"name": "LAK", "program": "VASP 6.6.1", "in_general": "The crystal is relaxed with density functional theory in VASP, a plane-wave PAW code, using LAK, a meta-GGA functional, with spin. DFT starts from a learned potential's guess (PET-MAD or PET-OMat) where that lies near the starting structure, and from the starting structure too where the guess goes far. A few collinear magnetic orders are tried wherever a moment survives, and the relaxation keeps the starting symmetry unless such an order lowers it. All this is at 0 K, for perfectly ordered crystals, without zero-point energy, spin–orbit coupling, a Hubbard U or long-range dispersion forces. VASP gives the energies, forces and stresses, and our own optimiser moves the atoms and the cell, with the stress corrected for the finite cutoff."}, "structure": {"cell": {"a": 7.352, "c": 4.211}, "sites": [["La", "4g", 0.183, 0.683, 0], ["B", "4e", 0, 0, 0.2066], ["B", "4h", 0.4109, 0.9109, 0.5], ["B", "8j", 0.0387, 0.1724, 0.5]], "relaxed_in": "LAK", "starting_structure": "a measured one from the Crystallography Open Database", "before_relaxation": {"space_group": "P4/mbm", "cell": {"a": 7.324, "c": 4.181}, "sites": [["La", "4g", 0.1834, 0.6834, 0], ["B", "4e", 0, 0, 0.2088], ["B", "4h", 0.4116, 0.9116, 0.5], ["B", "8j", 0.0394, 0.1743, 0.5]]}}, "values": {"volume_Å3_per_atom": 11.38, "density_g_per_cm3": 5.31, "formation_energy_eV_per_atom": -0.564, "band_gap_eV": 0.0, "magnetic_order": "none"}, "measured": ["Measured at an unlisted temperature: a = 7.324 Å and c = 4.181 Å (Kato et al., Acta Crystallographica B, 1974; COD 2105437). The relaxed volume is 1.5% larger. In the measured cell, the relaxed fractional coordinates put every atom within 0.02 Å of its measured place."], "notes_on_the_results": {"notes": ["Relaxed LaB₄: space group P4/mbm, 20 atoms in the primitive cell, 11.38 Å³ per atom, 5.31 g/cm³", "Neighbours: La has 18 B at 2.83 to 3.17 Å and 5 La at 3.81 Å. B1 has 5 B (1 at 1.74 and 4 at 1.79 Å) and 4 La at 2.83 Å. B2 has 3 B (2 at 1.79 and 1 at 1.85 Å) and 6 La (4 at 2.99 and 2 at 3.17 Å). B3 has 5 B (3 at 1.79 and 2 at 1.84 Å) and 4 La (2 at 2.87 and 2 at 2.94 Å).", "Formation energy: −0.564 eV per atom, from double hcp La (space group P6_3/mmc, antiferromagnetic in LAK, unlike the real metal) and α-rhombohedral B (space group R-3m).", "Magnetism: no moments survive from a start with parallel spins.", "Band gap (LAK): none, as the valence and conduction bands overlap, by at least 0.66 eV. The density of states at the Fermi level, averaged over about 0.1 eV, is 0.11 per eV per atom."]}, "run_times": {"this_calculation": ["VASP, LAK single point, 2 runs (20 atoms): 3.8 min (24 k-points, spin-polarised, light settings) and 13 min (192 k-points) on 4 vCPUs (Intel Xeon).", "The learned potential PET-OMat, finite-difference Hessian to precondition DFT's relaxation (20 atoms): 12 s on 4 vCPUs (AMD EPYC).", "VASP, LAK relaxation (20 atoms, 80 k-points, 4 steps): 5.0 min on 16 vCPUs (AMD EPYC).", "VASP, LAK single point with band energies (20 atoms, 192 k-points, bands at 302 k-points): 21 min on 16 vCPUs (Intel Xeon).", "Together these used 8.0 vCPU-hours."]}}